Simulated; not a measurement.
{"material": "amorphous SiO₂/largely crystalline HfO₂ with an oxide layer of 75% Sc and 25% Nb", "family": "dipole layers between amorphous silica and largely crystalline hafnia", "design": {"dopant": "Sc", "codopant": "Nb", "share": 25}, "added_cations_1e14_per_cm2": {"Nb": 1.81, "Sc": 5.44}, "method": "Learned potentials made this structure. NEP89 quenched the two films, and PET-MAD relaxed them, and then, with every mass set to 25 u, melted the middle of the stack at 5000 K, held it at 3200 K for 4.5 ps, cooled it to 1400 K in 9 ps and then to 100 K, and relaxed it. r²SCAN at 500 eV (PAW, Γ point, dipole correction) then relaxed it for up to 12 steps, towards 0.12 eV/Å. Atoms tagged 0 stayed where the potentials put them, and those tagged 2 moved as one body. The undoped stacks' and crystalline oxides' values were calculated beforehand in the DFT code, with the same PAW files. A threshold shift is the vacuum step of a blank, which is the same stack with a layer of HfO₂, less this stack's.", "check_against_measurements": "This method missed its check: for six elements, differences between mean shifts were 0.32 V off, where 0.25 was allowed and predicting no change gives 0.44. That supports a large change's direction, and not its size. The other quantities are unchecked. No measured shift was compared for Nb. Measured with Sc alone, in other stacks: −0.05 V for a whole film of its oxide, with fixed charge taken out (Adachi et al., ECS Transactions 11(4), 157, 2007).", "limits": "There is no silicon channel, gate metal or fixed charge, and the layer was put at the interface by hand. The potentials have no explicit long-range electrostatics. PET-MAD's energies favour large dipoles more than r²SCAN's do, so it probably exaggerates differences between layers. The slab's free faces can set its gap. The melt's height is fixed by an assumed volume for each oxide, which the added thickness mostly repeats.", "note": "This is one small glass. Its step scatters from glass to glass by 0.6 to 1.2 V, depending on the layer, so only the mean of many is a prediction. A state's shares are as the DFT code divides it among the atoms, and another division would give other shares.", "zero_of_the_shifts": "The blank only adds HfO₂ to HfO₂, which should shift nothing, yet its vacuum step lies 0.26 ± 0.05 V from that of the stack with no layer, for an unknown cause. So the zero of these shifts is unsure by about that much, and those from the blank were mostly more negative than the measured ones. This layer's mean shift is negative from the blank and positive from the stack with no layer, so the calculation doesn't show which way it moves a threshold.", "threshold_shift_of_all_cells_V": {"mean": -0.209, "standard_error": 0.058, "cells": 128, "mean_from_the_stack_with_no_layer": 0.055}, "r2SCAN": {"vacuum_step_hafnia_less_silica_eV": -1.785, "slab_gap_eV": 3.745, "highest_filled_state_shares": {"Si": 0.0, "O": 0.96, "Hf": 0.04, "Sc": 0.0, "Nb": 0.0}, "lowest_empty_state_shares": {"Si": 0.02, "O": 0.31, "Hf": 0.02, "Sc": 0.05, "Nb": 0.6}, "threshold_shift_V": 0.312, "largest_force_left_eV_per_angstrom": 0.076, "dopants": {"Nb": {"effective_coordination_number": 5.22, "oxygen_bond_angstrom": 1.953, "share_of_its_oxygens_on_Si": 0.25, "share_of_its_oxygens_on_Hf": 0.67}, "Sc": {"effective_coordination_number": 4.64, "oxygen_bond_angstrom": 2.059, "share_of_its_oxygens_on_Si": 0.32, "share_of_its_oxygens_on_Hf": 0.68}}, "Si_O_Si_bridges": 42, "oxygens_on_one_Si": 12, "O_O_bonds": 0}, "structure_from_the_learned_potentials": {"cell_angstrom": [10.5, 10.5, 29.0], "elements": "Si Si O O O O O Si O O Si O O O Si O O O Si O O Si Si O O O O Si O O O O Si O Si O Si O Si O O O O O Si O Si Si Si O O Si Si O O O O O O Si O O O O O Si O Si Si O Si O O O O Hf O Hf Hf Hf O O O O O O Hf Hf Hf O O O Hf Hf Hf O O O O O Hf O O O O Hf Hf O O Hf O Hf O O O Hf Hf O O O Hf Hf O O Hf O Hf Hf O Hf O Hf O O O O O O O O O O O O O O Sc O Sc O O O O O O O O Sc O O Nb Sc Sc Sc Nb O", "tags": "0001110101000000110010010001101100011110110111111000000001011011000101102221221221121121121221121121222211112222121212121211112221221111111122221111111111111111111111", "positions_angstrom": [[7.484, 8.54, 6.282], [7.099, 0.85, 6.271], [1.597, 6.34, 5.94], [5.191, 9.883, 11.675], [5.31, 6.452, 12.131], [7.992, 9.256, 11.285], [4.735, 9.194, 8.949], [1.434, 7.731, 11.077], [6.748, 2.186, 5.405], [10.334, 10.449, 12.023], [2.865, 2.581, 6.408], [6.34, 3.605, 7.515], [8.898, 7.745, 6.329], [1.711, 3.65, 5.971], [1.023, 4.974, 6.582], [5.766, 0.5, 7.171], [4.408, 2.415, 19.216], [7.806, 5.725, 12.322], [5.43, 6.338, 6.046], [4.28, 2.982, 5.767], [5.951, 3.898, 12.147], [6.027, 9.98, 8.421], [9.657, 0.68, 8.101], [9.736, 2.756, 11.449], [5.428, 6.012, 7.661], [2.886, 7.628, 7.897], [1.308, 4.886, 8.184], [4.48, 3.288, 12.083], [1.499, 6.281, 10.372], [9.919, 5.189, 6.39], [6.613, 0.28, 9.728], [0.984, 2.317, 13.244], [6.574, 5.019, 8.298], [10.076, 2.051, 8.896], [5.82, 3.424, 5.974], [1.546, 2.873, 10.207], [6.761, 10.348, 11.319], [4.416, 1.675, 12.521], [3.614, 4.454, 14.862], [6.456, 7.503, 5.616], [3.488, 0.989, 10.176], [9.978, 4.632, 9.805], [7.07, 8.876, 7.831], [1.681, 7.56, 12.65], [6.416, 5.388, 11.57], [6.482, 5.113, 9.925], [10.25, 3.345, 12.873], [3.87, 0.349, 11.628], [9.547, 9.563, 10.875], [3.097, 2.569, 8.007], [2.08, 8.963, 5.811], [1.762, 10.338, 6.641], [2.645, 7.499, 6.292], [8.332, 1.097, 7.291], [2.472, 10.2, 8.085], [7.482, 9.965, 5.471], [10.321, 6.966, 8.341], [2.513, 8.673, 10.286], [4.007, 6.961, 5.603], [0.496, 5.766, 9.248], [9.978, 0.557, 14.68], [2.395, 1.121, 5.887], [9.54, 10.133, 9.34], [3.953, 3.449, 10.557], [0.201, 0.15, 6.971], [9.241, 6.435, 7.219], [7.943, 5.784, 7.911], [10.447, 3.085, 10.042], [3.154, 8.936, 8.819], [10.396, 8.194, 10.861], [3.0, 2.471, 9.641], [5.884, 4.93, 5.318], [5.592, 4.135, 21.665], [5.594, 7.635, 21.659], [8.119, 0.642, 21.859], [1.52, 7.14, 14.536], [8.116, 7.64, 21.856], [4.335, 0.635, 23.242], [2.774, 9.624, 16.24], [9.585, 4.137, 23.254], [2.865, 7.632, 21.849], [5.911, 8.172, 17.577], [1.473, 6.171, 19.978], [0.344, 0.648, 21.661], [6.186, 2.393, 14.822], [7.815, 0.179, 15.76], [4.336, 4.133, 23.248], [5.401, 0.586, 19.596], [10.296, 7.462, 19.506], [5.625, 2.387, 23.622], [7.826, 5.478, 15.718], [0.341, 4.135, 21.671], [9.585, 7.638, 23.243], [6.348, 7.679, 19.468], [9.041, 6.617, 16.938], [3.186, 2.381, 23.677], [6.495, 0.451, 17.949], [6.778, 5.72, 20.064], [0.377, 9.39, 23.605], [7.939, 2.954, 16.934], [1.753, 9.386, 22.138], [0.343, 7.634, 21.661], [2.869, 0.638, 21.852], [3.186, 9.383, 23.663], [9.814, 2.526, 19.22], [8.136, 1.731, 18.388], [5.222, 4.5, 19.59], [0.964, 9.088, 15.277], [8.435, 5.893, 23.676], [9.588, 0.639, 23.246], [5.596, 0.645, 21.663], [1.749, 2.385, 22.151], [0.137, 4.89, 12.988], [5.624, 9.386, 23.61], [10.14, 6.596, 15.212], [7.001, 5.888, 22.148], [0.56, 4.098, 19.403], [8.116, 4.138, 21.868], [8.326, 7.512, 18.954], [3.186, 5.888, 23.674], [3.013, 7.849, 19.392], [7.004, 9.39, 22.146], [1.732, 2.35, 19.994], [2.378, 5.428, 15.042], [9.695, 9.73, 16.32], [6.924, 2.205, 19.965], [4.334, 7.632, 23.238], [1.749, 5.882, 22.15], [8.438, 9.389, 23.674], [6.508, 4.01, 16.046], [0.375, 5.89, 23.622], [7.001, 2.389, 22.153], [4.366, 6.329, 19.477], [6.853, 9.504, 20.122], [2.063, 0.579, 17.709], [3.583, 3.818, 13.343], [1.322, 9.122, 19.931], [5.025, 5.297, 14.978], [4.283, 9.35, 19.626], [9.602, 0.241, 18.04], [8.437, 2.388, 23.682], [5.625, 5.887, 23.614], [0.377, 2.385, 23.625], [2.865, 4.134, 21.865], [2.448, 0.726, 14.849], [1.811, 4.002, 17.948], [4.34, 1.55, 14.714], [8.967, 3.255, 13.907], [2.907, 2.453, 17.884], [2.747, 8.126, 17.527], [3.332, 8.078, 14.828], [3.727, 3.141, 15.873], [6.12, 8.546, 14.697], [4.669, 10.464, 15.993], [2.567, 10.353, 12.408], [8.234, 8.364, 16.334], [10.465, 8.091, 17.616], [8.927, 5.434, 13.875], [5.673, 4.423, 17.732], [7.212, 0.889, 12.456], [1.01, 0.485, 13.521], [0.703, 0.714, 19.369], [7.934, 1.495, 14.162], [4.955, 7.155, 13.952], [6.411, 9.437, 16.283], [9.893, 5.587, 18.533]]}, "structure_after_r2SCAN": {"cell_angstrom": [10.5, 10.5, 29.0], "elements": "Si Si O O O O O Si O O Si O O O Si O O O Si O O Si Si O O O O Si O O O O Si O Si O Si O Si O O O O O Si O Si Si Si O O Si Si O O O O O O Si O O O O O Si O Si Si O Si O O O O Hf O Hf Hf Hf O O O O O O Hf Hf Hf O O O Hf Hf Hf O O O O O Hf O O O O Hf Hf O O Hf O Hf O O O Hf Hf O O O Hf Hf O O Hf O Hf Hf O Hf O Hf O O O O O O O O O O O O O O Sc O Sc O O O O O O O O Sc O O Nb Sc Sc Sc Nb O", "tags": "0001110101000000110010010001101100011110110111111000000001011011000101102221221221121121121221121121222211112222121212121211112221221111111122221111111111111111111111", "positions_angstrom": [[7.484, 8.54, 6.282], [7.099, 0.85, 6.271], [1.597, 6.34, 5.94], [5.225, 9.942, 11.659], [5.248, 6.575, 11.919], [8.012, 9.293, 11.305], [4.735, 9.194, 8.949], [1.44, 7.73, 11.047], [6.748, 2.186, 5.405], [10.391, 10.476, 11.958], [2.865, 2.581, 6.408], [6.34, 3.605, 7.515], [8.898, 7.745, 6.329], [1.711, 3.65, 5.971], [1.023, 4.974, 6.582], [5.766, 0.5, 7.171], [4.307, 2.577, 18.836], [7.775, 5.916, 12.157], [5.43, 6.338, 6.046], [4.28, 2.982, 5.767], [5.938, 4.046, 12.135], [6.027, 9.98, 8.421], [9.657, 0.68, 8.101], [9.72, 2.757, 11.415], [5.428, 6.012, 7.661], [2.886, 7.628, 7.897], [1.308, 4.886, 8.184], [4.494, 3.394, 11.992], [1.515, 6.288, 10.343], [9.919, 5.189, 6.39], [6.639, 0.294, 9.694], [1.004, 2.412, 13.166], [6.574, 5.019, 8.298], [10.076, 2.051, 8.896], [5.82, 3.424, 5.974], [1.55, 2.896, 10.199], [6.796, 10.404, 11.284], [4.485, 1.78, 12.406], [3.606, 4.621, 14.709], [6.456, 7.503, 5.616], [3.503, 1.029, 10.143], [9.97, 4.636, 9.783], [7.07, 8.876, 7.831], [1.772, 7.569, 12.602], [6.384, 5.503, 11.476], [6.468, 5.09, 9.892], [10.287, 3.434, 12.78], [3.921, 0.425, 11.591], [9.563, 9.569, 10.859], [3.097, 2.569, 8.007], [2.08, 8.963, 5.811], [1.762, 10.338, 6.641], [2.645, 7.499, 6.292], [8.332, 1.097, 7.291], [2.472, 10.2, 8.085], [7.482, 9.965, 5.471], [10.321, 6.966, 8.341], [2.499, 8.703, 10.281], [4.007, 6.961, 5.603], [0.494, 5.766, 9.24], [9.928, 0.791, 14.532], [2.395, 1.121, 5.887], [9.55, 10.115, 9.324], [3.968, 3.524, 10.472], [0.201, 0.15, 6.971], [9.241, 6.435, 7.219], [7.943, 5.784, 7.911], [10.449, 3.094, 10.022], [3.154, 8.936, 8.819], [10.39, 8.181, 10.892], [3.001, 2.506, 9.622], [5.884, 4.93, 5.318], [5.48, 4.269, 21.295], [5.483, 7.77, 21.288], [8.008, 0.776, 21.489], [1.561, 7.308, 14.494], [8.005, 7.774, 21.486], [4.224, 0.769, 22.872], [2.771, 9.809, 16.042], [9.474, 4.272, 22.884], [2.754, 7.766, 21.479], [5.84, 8.258, 17.192], [1.381, 6.3, 19.617], [0.233, 0.782, 21.291], [6.142, 2.548, 14.593], [7.777, 0.347, 15.541], [4.225, 4.267, 22.878], [5.287, 0.727, 19.23], [10.199, 7.612, 19.178], [5.514, 2.521, 23.252], [7.824, 5.666, 15.371], [0.23, 4.27, 21.301], [9.474, 7.773, 22.873], [6.245, 7.815, 19.097], [8.946, 6.789, 16.638], [3.074, 2.515, 23.307], [6.419, 0.576, 17.632], [6.69, 5.872, 19.718], [0.266, 9.524, 23.235], [7.946, 3.064, 16.539], [1.642, 9.52, 21.768], [0.232, 7.768, 21.29], [2.758, 0.772, 21.482], [3.075, 9.517, 23.293], [9.674, 2.682, 18.92], [8.046, 1.876, 18.032], [5.165, 4.606, 19.219], [0.954, 9.355, 14.988], [8.324, 6.028, 23.306], [9.477, 0.773, 22.876], [5.485, 0.78, 21.293], [1.638, 2.52, 21.781], [0.19, 4.976, 12.754], [5.513, 9.52, 23.24], [10.135, 6.805, 14.972], [6.89, 6.022, 21.778], [0.413, 4.239, 19.042], [8.005, 4.273, 21.498], [8.232, 7.682, 18.604], [3.075, 6.022, 23.304], [2.911, 7.934, 19.018], [6.892, 9.524, 21.776], [1.626, 2.507, 19.632], [2.36, 5.568, 14.922], [9.636, 9.894, 16.06], [6.802, 2.355, 19.6], [4.223, 7.767, 22.868], [1.638, 6.017, 21.78], [8.327, 9.523, 23.304], [6.522, 4.202, 15.705], [0.264, 6.024, 23.252], [6.89, 2.523, 21.783], [4.265, 6.421, 19.077], [6.732, 9.638, 19.759], [1.987, 0.671, 17.502], [3.551, 3.873, 13.241], [1.234, 9.252, 19.597], [4.996, 5.494, 14.734], [4.187, 9.46, 19.165], [9.501, 0.376, 17.784], [8.326, 2.522, 23.312], [5.514, 6.021, 23.244], [0.266, 2.519, 23.255], [2.754, 4.268, 21.495], [2.411, 0.974, 14.81], [1.591, 4.103, 17.54], [4.297, 1.758, 14.545], [8.992, 3.462, 13.795], [2.737, 2.587, 17.576], [2.536, 8.16, 17.169], [3.36, 8.288, 14.671], [3.756, 3.348, 15.751], [6.093, 8.788, 14.332], [4.635, 10.622, 15.762], [2.646, 10.454, 12.429], [8.173, 8.529, 16.003], [10.379, 8.261, 17.303], [9.011, 5.63, 13.606], [5.798, 4.604, 17.426], [7.256, 1.022, 12.326], [1.014, 0.566, 13.458], [0.591, 0.84, 19.068], [7.942, 1.711, 14.016], [4.904, 7.368, 13.689], [6.372, 9.585, 15.965], [9.772, 5.751, 18.225]]}, "run_times": ["melt and quench of 2 cells with the learned potential PET-MAD, 64 runs (166 atoms): 2,977 to 4,756 s each on 4 vCPUs (AMD EPYC, Intel Xeon).", "r²SCAN relaxation, 128 runs (166 atoms): 106 to 1,069 s each on 16 vCPUs (AMD EPYC, Intel Xeon).", "HSE06 single point, 4 runs (166 atoms): 467 to 502 s each on 16 vCPUs (AMD EPYC)."]}